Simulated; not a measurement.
{"formula": "La2RuPN", "space_group": "P4/nmm", "property": "Mössbauer parameters", "of": {"nucleus": "99Ru"}, "method": {"name": "r²SCAN", "program": "dft", "known_error": "In our tests its isomer shifts missed 11 measured ones by 0.06 mm/s on average, of a range of 1.9."}, "notes": ["The parameters are for atoms at rest. Velocities are for the γ ray of 89.4 keV. The coupling is eQVzz, for the excited level's tabulated quadrupole moment Q of +231 mb (Stone, IAEA, INDC(NDS)-0833, 2021).", "The isomer shift is against Ru metal, from the density at the nucleus by a straight line that is fitted to the measured shifts of 11 sites. Four of those are complex ions, which we calculated in salts of our own choice. We haven't compared this nucleus's calculated couplings with measured ones."], "values": {"sites": {"Ru": {"isomer_shift_mm_per_s": -0.35, "quadrupole_coupling_mm_per_s": 0.24, "Vzz_1e21_V_per_m2": 3.1, "asymmetry": 0, "Vzz_axis": "along c"}}}, "structure": {"origin_choice": 2, "cell": {"a": 3.98, "c": 12.577}, "sites": [["La", "2c", 0.25, 0.25, 0.1978], ["La", "2c", 0.25, 0.25, 0.5923], ["Ru", "2a", 0.75, 0.25, 0], ["P", "2c", 0.25, 0.25, 0.9016], ["N", "2c", 0.25, 0.25, 0.4068]], "relaxed_in": "r²SCAN", "starting_structure": "a calculated one from the Alexandria database"}, "ground_state": {"method": "r²SCAN", "program": "dft", "energy_above_hull_meV_per_atom": 108, "magnetic_order": "none"}, "notes_on_the_results": {"notes": ["By Löwdin's projections, Ru's d orbitals hold 7.45 electrons, and dxy + dx²−y² − (dxz + dyz)/2 − dz² is −0.12, with z along the axis of Vzz. These counts move charge from anions to cations, so they compare only between sites with like neighbours, and to about 0.03 electron. A positive imbalance makes Vzz more positive, but uneven p orbitals, which aren't counted, often outweigh it."]}, "run_times": {"this_property": ["r²SCAN single point with electric field gradients, 2 runs (10 atoms): 6 s (972 k-points) and 18 s (2,048 k-points) on 16 vCPUs (AMD EPYC).", "r²SCAN single point (10 atoms, 486 k-points): 16 s on 4 vCPUs (AMD EPYC).", "Together these used 7.5 vCPU-minutes."]}}